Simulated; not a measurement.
{"formula": "Cs4V2Se7", "space_group": "C2/m", "property": "relaxed structure and formation energy", "method": {"name": "r²SCAN+rVV10", "program": "dft"}, "notes": ["The hull is built from a list of measured and predicted phases of these elements, in the same method. Most of those were relaxed by a learned potential and then loosely by DFT, which in a few left the potential's cell as it was.", "In our tests the cohesive energies of 22 transition metals missed by 0.4 eV per atom on average, and a compound carries its elements' errors in proportion.", "A label such as Cs1 counts that element's sites, in the structure's order.", "The formation energy is relative to bcc Cs, bcc V and trigonal Se.", "Our list of phases has no other structure of this formula, so none was compared."], "caution": "Some of these results are doubtful; see the notes after them.", "structure": {"cell": {"a": 13.431, "b": 7.641, "c": 9.774, "beta": 108.45}, "sites": [["Cs", "2a", 0, 0, 0], ["Cs", "2c", 0, 0, 0.5], ["Cs", "4i", 0.3446, 0, 0.2632], ["V", "4i", 0.3541, 0, 0.7924], ["Se", "2b", 0, 0.5, 0], ["Se", "4i", 0.2053, 0, 0.8523], ["Se", "8j", 0.1361, 0.2623, 0.3352]], "relaxed_in": "r²SCAN+rVV10", "before_relaxation": {"source": "a calculated one, made by putting other elements into a structure from the Materials Project or the Crystallography Open Database and relaxing it with the learned potential PET-OMat", "space_group": "C2/m", "cell": {"a": 13.903, "b": 8.155, "c": 9.607, "beta": 105.45}, "sites": [["Cs", "2a", 0, 0, 0], ["Cs", "2c", 0, 0, 0.5], ["Cs", "4i", 0.3336, 0, 0.278], ["V", "4i", 0.3617, 0, 0.7949], ["Se", "2b", 0, 0.5, 0], ["Se", "4i", 0.2148, 0, 0.8558], ["Se", "8j", 0.1275, 0.2739, 0.3362]]}}, "values": {"formation_energy_eV_per_atom": -1.16, "energy_above_hull_meV_per_atom": 62, "cohesive_energy_eV_per_atom": 3.61, "band_gap_eV": 0.94, "gap_is_direct": true, "least_direct_gap_eV": 0.94, "density_g_per_cm3": 4.14, "volume_Å3_per_atom": 36.6, "magnetic_order": "none", "dimensions_of_bonding": 3, "is_polar": false, "nearest_neighbours_Å": {"V–Se": 2.23, "Cs–Se": 3.44}, "neighbours": {"Cs1": "8 Se (2 at 3.49, 4 at 3.78 and 2 at 3.82 Å) [CsSe₈ hexagonal bipyramid]", "Cs2": "6 Se (4 at 3.44 and 2 at 3.67 Å) [CsSe₆ octahedron, angles 71 to 109°]", "Cs3": "10 Se at 3.69 to 4.26 Å and 1 V at 4.25 Å", "V": "4 Se (2 at 2.23, 1 at 2.25 and 1 at 2.33 Å) [VSe₄ tetrahedron]", "Se1": "2 V at 2.33 Å (180° apart) and 4 Cs (2 at 3.79 and 2 at 3.82 Å)", "Se2 and Se3": "1 V at 2.23 to 2.25 Å and 5 Cs at 3.44 to 4.26 Å"}, "lowest_mixture_of_other_formulas": [{"formula": "Cs3VSe4", "space_group": "Pnma", "share_of_atoms": 0.821, "formation_energy_eV_per_atom": -1.328, "structure_is_from": "Alexandria"}, {"formula": "V5Se8", "space_group": "C2/m", "share_of_atoms": 0.092, "formation_energy_eV_per_atom": -0.987, "structure_is_from": "the Materials Project"}, {"formula": "V2Se9", "space_group": "C2/c", "share_of_atoms": 0.087, "formation_energy_eV_per_atom": -0.471, "structure_is_from": "the Materials Project"}], "energy_above_that_mixture_meV_per_atom": 62}, "notes_on_the_results": {"notes": ["DFT reaches this structure both by itself and after a learned potential has taken the relaxation's first steps. No distortion of lower symmetry was looked for, except any that an order of spins or orbitals brings, so the crystal may be unstable against one.", "Through its 4 Se, V shares a corner with 1 V (V–Se–V 180°). That count leaves out Cs.", "No lower state came from starting with parallel spins.", "The band gap is direct, at Γ.", "At its size, the gap in r²SCAN+rVV10 is typically 20 to 40% too narrow, by our tests, and can be under half the real one."], "on_the_method": {"known_error": "On compounds with a large volume per atom in our tests, it missed measured formation enthalpies by 0.06 eV per atom and volumes by 1.7% on average. Its competing phases and elements may have used any of our builds. Put on one zero, their energies agreed within 0.13 meV per atom in nine of ten, but about one magnetic run in fifty ended in another state."}}, "run_times": {"relaxation_and_ground_state": ["The learned potential PET-OMat, first guess at the structure, which DFT may not use (13 atoms): 12 s on 4 vCPUs (AMD EPYC).", "r²SCAN+rVV10 single point, 3 runs (13 atoms): from 13 s (18 k-points, spin-polarised) to 15 s (30 k-points, light settings) on 4 vCPUs (AMD EPYC), summing to 42 s.", "r²SCAN+rVV10 single point, 3 runs (13 atoms): from 7 s (120 k-points) to 21 s (30 k-points, spin-polarised, light settings) on 16 vCPUs (AMD EPYC), summing to 36 s.", "r²SCAN+rVV10 relaxation, 5 runs (13 atoms): from 5 s (3×3×3 k-mesh, 2 steps) to 34 s (48 k-points, 6 steps) on 16 vCPUs, summing to 76 s.", "r²SCAN+rVV10 single point with band energies, 2 runs (13 atoms, 48 k-points): 5 s (bands at 5 k-points) and 55 s (bands at 106 k-points) on 16 vCPUs.", "Together these used 49 vCPU-minutes."]}}